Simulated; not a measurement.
{"formula": "C4H4N6S2", "space_group": "C2/c", "property": "refractive index and optical absorption", "method": {"name": "r²SCAN+rVV10 by independent particles, moved to HSE06's gap, without excitons, local fields, phonons or spin–orbit coupling", "program": "dft", "known_error": "In our tests on three crystals of molecules or rare-gas atoms the refractive index was 6 to 9% too high, partly because their relaxed cells are denser than the measured ones."}, "notes": ["Local fields, which are strong in a molecule or a molecular ion, would lower the index most along its bonds, and can halve the birefringence.", "The onsets rest on HSE06's gap, which is too narrow in such crystals, and leave out excitons, which lower a real edge and so take back much of that error, or reverse it. In our two tests, that gap lay 0.3 and 0.4 eV above the measured edge of absorption.", "Coordinates of k are in the reciprocal axes of the conventional cell.", "The remaining notes are on the crystal's structure and ground state.", "In a crystal of molecules, the gap in r²SCAN+rVV10 was typically 35 to 45% narrower than by G₀W₀ in our tests."], "values": {"refractive_index_at_long_wavelengths": 1.85, "electronic_permittivity": 3.43, "refractive_index_at_589_nm": 1.89, "refractive_index_at_589_nm_by_polarisation": {"at 10° from a": 1.76, "along b": 1.89, "at 22° from c": 2.02}, "birefringence_at_long_wavelengths": 0.237, "birefringence_at_589_nm": 0.263, "abbe_number": 30, "onset_of_direct_absorption_at_1_per_μm_eV": 4.77, "onset_above_band_gap_eV": 0.05, "onset_of_direct_absorption_at_10_per_μm_eV": 4.99, "direct_absorption_at_589_nm_per_μm": 0, "efficiency_of_an_ideal_solar_cell_0.5_μm_thick_by_direct_absorption_percent": 0.0}, "structure": {"cell": {"a": 13.663, "b": 6.268, "c": 9.901, "beta": 122.06}, "sites": [["C", "8f", 0.1123, 0.2254, 0.46], ["C", "8f", 0.1428, 0.0802, 0.0636], ["H", "8f", 0.1345, 0.0369, 0.7626], ["H", "8f", 0.1566, 0.2488, 0.089], ["N", "8f", 0.1131, 0.2579, 0.5929], ["N", "8f", 0.1311, 0.0183, 0.4373], ["N", "8f", 0.1324, 0.061, 0.6566], ["S", "8f", 0.0894, 0.4285, 0.3248]], "relaxed_in": "r²SCAN+rVV10", "starting_structure": "a measured one from the Crystallography Open Database"}, "ground_state": {"method": "r²SCAN+rVV10", "program": "dft", "energy_above_hull_meV_per_atom": 221, "magnetic_order": "none"}, "notes_on_the_results": {"notes": ["Every transition is moved up by 1.00 eV, which makes the least direct gap 4.76 eV, as in HSE06. The band gap in HSE06 is 4.72 eV, and without phonons nothing is absorbed between the two.", "The transition across r²SCAN+rVV10's least direct gap, at a point near k = (0, 0.2, 0), is weak: its Kane energy 2|p|²/m is 0.04 eV, as a mean over polarisations. The first transition at that point whose mean Kane energy is 1 eV or more lies 0.31 eV higher.", "Some polarisation reaches 1 per μm at 4.76 eV, and at 4.94 eV all of them do, a spread of 0.18 eV. The first polarisation lies at 9° from c and the last at 19° from a, 86° apart.", "Up to 12 eV, the mean ε₂, smoothed by 0.1 eV, has 5 peaks, of which the lowest in energy and the most prominent are 3.5 at 5.2 eV, 2.8 at 6.9 eV, 6.0 at 8.1 eV and 3.4 at 9.7 eV."]}, "run_times": {"this_property": ["HSE06 single point with band energies (32 atoms, 18 k-points, bands at 7 k-points): 20 s on 16 vCPUs (AMD EPYC).", "r²SCAN+rVV10 single point with independent-particle optics (32 atoms, 48 k-points, 12-point k-mesh for the optics, 146 bands, k·p interpolation between the k-points): 30 s on 16 vCPUs (AMD EPYC).", "r²SCAN+rVV10 single point with independent-particle optics (32 atoms, 48 k-points, 1 k-point for the optics, 51 empty bands): 16 s on 16 vCPUs (AMD EPYC).", "Together these used 18 vCPU-minutes."]}}